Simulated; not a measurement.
{"formula": "Sc2AuZn16", "space_group": "R3m", "property": "relaxed structure and formation energy", "method": {"name": "r²SCAN", "program": "dft", "known_error": "On alloys and other crystals with few anions or none in our tests, it missed measured formation enthalpies by 0.05 eV per atom and volumes by 1.5% on average. Its competing phases and elements may have used any of our builds. Put on one zero, their energies agreed within 0.13 meV per atom in nine of ten, but about one magnetic run in fifty ended in another state."}, "notes": ["A learned potential took the relaxation's first steps, and DFT finished it. No distortion of lower symmetry was looked for, except any that an order of spins or orbitals brings, so the crystal may be unstable against one.", "The values with spin–orbit coupling rest on a further run, with no atom moved. All the others leave it out.", "The hull is built from a list of measured and predicted phases of these elements, in the same method. Most of those were relaxed by a learned potential and then loosely by DFT, which in a few left the potential's cell as it was.", "In our tests the cohesive energies of 22 transition metals missed by 0.4 eV per atom on average, and a compound carries its elements' errors in proportion.", "The states at the Fermi level are averaged over about 0.1 eV.", "A label such as Sc1 counts that element's sites, in the structure's order.", "The formation energy is relative to hcp Sc (ferromagnetic in r²SCAN, unlike the real metal; the moments lower that metal by about 40 meV per Sc atom), fcc Au and hcp Zn.", "Our list of phases has no other structure of this formula, so none was compared."], "values": {"formation_energy_eV_per_atom": -0.236, "energy_above_hull_meV_per_atom": 2, "cohesive_energy_eV_per_atom": 2.08, "band_gap_eV": 0.0, "states_at_fermi_level_per_eV_per_atom": 0.28, "unenhanced_sommerfeld_coefficient_mJ_per_K2_per_mol_of_atoms": 0.67, "density_g_per_cm3": 7.74, "volume_Å3_per_atom": 15.05, "magnetic_order": "none", "formation_energy_with_spin_orbit_eV_per_atom": -0.238, "band_gap_with_spin_orbit_eV": 0.0, "states_at_fermi_level_with_spin_orbit_per_eV_per_atom": 0.28, "dimensions_of_bonding": 3, "is_polar": true, "nearest_neighbours_Å": {"Zn–Zn": 2.47, "Au–Zn": 2.67, "Sc–Zn": 2.96, "Sc–Au": 3.0}, "neighbours": {"Sc1": "19 Zn at 2.96 to 3.37 Å", "Sc2": "1 Au at 3.00 Å and 18 Zn at 3.06 to 3.37 Å", "Au": "13 Zn at 2.67 to 2.96 Å and 1 Sc at 3.00 Å", "Zn1": "12 Zn (3 at 2.63, 3 at 2.80 and 6 at 2.97 Å), 1 Au at 2.67 Å and 1 Sc at 2.96 Å", "Zn2": "8 Zn at 2.47 to 2.70 Å, 1 Au at 2.81 Å and 3 Sc (1 at 3.13, 1 at 3.30 and 1 at 3.35 Å) [distorted icosahedron]", "Zn3": "9 Zn at 2.53 to 2.63 Å, 1 Au at 2.69 Å and 2 Sc at 3.30 and 3.37 Å [icosahedron]", "Zn4": "9 Zn at 2.47 to 2.80 Å and 3 Sc (1 at 3.12, 1 at 3.28 and 1 at 3.37 Å) [distorted icosahedron]", "Zn5": "9 Zn at 2.53 to 2.97 Å, 1 Au at 2.96 Å and 2 Sc at 3.06 and 3.07 Å"}, "lowest_mixture_of_other_formulas": [{"formula": "Sc2Zn17", "space_group": "R-3m", "share_of_atoms": 0.862, "formation_energy_eV_per_atom": -0.212, "structure_is_by_analogy": true}, {"formula": "AuZn3", "space_group": "Pm-3n", "share_of_atoms": 0.094, "formation_energy_eV_per_atom": -0.18, "structure_is_from": "the Materials Project"}, {"formula": "ScAu2", "space_group": "I4/mmm", "share_of_atoms": 0.044, "formation_energy_eV_per_atom": -0.874, "structure_is_from": "the Materials Project"}], "energy_above_that_mixture_meV_per_atom": 2}, "structure": {"cell": {"a": 8.767, "c": 12.89}, "sites": [["Sc", "3a", 0, 0, 0], ["Sc", "3a", 0, 0, 0.33], ["Au", "3a", 0, 0, 0.5631], ["Zn", "3a", 0, 0, 0.7701], ["Zn", "9b", 0.1607, 0.8393, 0.1515], ["Zn", "9b", 0.1687, 0.8313, 0.4993], ["Zn", "9b", 0.1723, 0.8277, 0.8469], ["Zn", "18c", 0.0312, 0.3639, 0.3323]], "relaxed_in": "r²SCAN", "before_relaxation": {"source": "a calculated one from the Alexandria database", "space_group": "R3m", "cell": {"a": 8.885, "c": 13.087}, "sites": [["Sc", "3a", 0, 0, 0], ["Sc", "3a", 0, 0, 0.3312], ["Au", "3a", 0, 0, 0.5622], ["Zn", "3a", 0, 0, 0.7705], ["Zn", "9b", 0.1606, 0.8394, 0.1506], ["Zn", "9b", 0.169, 0.831, 0.4998], ["Zn", "9b", 0.1735, 0.8265, 0.8483], ["Zn", "18c", 0.0306, 0.3632, 0.3326]]}}, "notes_on_the_results": {"notes": ["The relaxed crystal is itself among the listed phases, one from Alexandria.", "No lower state came from starting with parallel or opposed spins."]}, "run_times": {"relaxation_and_ground_state": ["The learned potential PET-MAD, first guess at the structure, which DFT may not use (19 atoms): 11 s on 4 vCPUs (Intel Xeon).", "r²SCAN single point, 3 runs (19 atoms): from 18 s (112 k-points, light settings) to 29 s (50 k-points, spin-polarised) on 4 vCPUs (AMD EPYC), summing to 68 s.", "r²SCAN single point, 9 runs: from 11 s (19 atoms, 112 k-points, spin-polarised, light settings) to 61 s (38 atoms, 64 k-points, spin-polarised, light settings) on 16 vCPUs (AMD EPYC), summing to 4.3 min.", "r²SCAN relaxation (19 atoms, 175 k-points, 4 steps): 25 s on 16 vCPUs (AMD EPYC).", "r²SCAN single point with band energies (19 atoms, 175 k-points, bands at 98 k-points): 28 s on 16 vCPUs (AMD EPYC).", "r²SCAN single point with density of states (19 atoms, 80 k-points, 640-point k-mesh for the density of states): 18 s on 16 vCPUs (AMD EPYC).", "r²SCAN+SOC single point with density of states (19 atoms, 80 k-points, 640-point k-mesh for the density of states): 63 s on 16 vCPUs (AMD EPYC).", "Together these used 1.8 vCPU-hours."]}}